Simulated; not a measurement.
{"property": "hyperfine couplings of a paramagnetic defect, as ESR and ENDOR would see them", "host": "4H-SiC", "formula": "SiC", "defect": "As on a site of Si next to Mg on a site of Si", "symbol": "As_Si–Mg_Si", "charge": 0, "spin_S": "1/2", "lies_on": "the quasi-cubic site of Si and the quasi-cubic site of Si", "method": "Every coupling is calculated by DFT, and not measured, in the plane-wave PAW program VASP 6.6.1 (a patched build), with the tensors as in Szász, Hornos, Marsman and Gali (Phys. Rev. B 88, 075202). Each is under its method's name: the screened hybrid HSE06; DD-PBE0, an unscreened hybrid with a share of 1/ε∞ = 0.151 of exact exchange (with ε∞ from r²SCAN in our DFT code); the meta-GGA r²SCAN; or the GGA PBEsol. With less exact exchange a trapped carrier tends to spread further. The cell has 160 sites, on r²SCAN's lattice from our DFT code, with the Γ point alone, a cutoff of 405 eV and the PAW files As_GW, C, Mg_pv and Si_GW. The starting structure and the spin came from an earlier search over sites, shapes and spins, in r²SCAN and HSE06 in our DFT code. HSE06 relaxed it at that spin, aiming at forces under 0.05 eV/Å. Each method was then made self-consistent at that one structure and spin, from HSE06's orbitals. To show the one k-point's error, which is probably smaller in the hybrids, PBEsol was also run on a 2×2×2 Monkhorst–Pack mesh. The contact term includes VASP's perturbative term for the core's polarisation at C, which VASP finds with a GGA's potential in every method. It leaves out the frozen core's polarisation at As, Mg and Si. The calculation is scalar-relativistic, with no spin–orbit coupling, and so has no g shift and no orbital term. It has no vibrations either. Nuclear spins, moments and abundances are from EasySpin's table, after Stone (IAEA INDC(NDS)-0658 and 0650).", "lab_check": "For nuclei other than transition-metal guests' own, the method passed its check against 73 measured couplings of 45 centres: HSE06's median error in a coupling's size was 7%, with 65 within 30%. DD-PBE0's was 7%, r²SCAN's 10% and PBEsol's 19%. HSE06's median error in 16 measured quadrupole couplings' sizes was 8%, and 58 of 71 centres had the point group of their source's model. Signs weren't checked, and many of the measured values were read from abstracts or from others' tables. Another 8 measured centres have no finished calculation.", "known_error": "In tests in HSE06 on a few centres, the largest coupling of the atom with the most spin changed by up to 7% in a cell twice as large (5 centres, in SiC, AlN, Si₃N₄ and HfO₂), by up to 3% with a higher cutoff and finer grids (9 centres), and by under 1% when relaxed further (10). In the first two of those tests, weaker couplings changed by up to 11% and 6%. All of those were at the Γ point. For five more centres in smaller cells of InGaZnO₄, In₂O₃ and ZnO, three of them at a mean-value point, the higher cutoff and finer grids changed none by over 4%. In narrower gaps the spin reaches further, and the errors are larger: for Se⁺ in Si, in PBEsol, 512 sites on a mesh changed the nearest Si's coupling by about 20%, and a weaker one by over a factor of two. Each PAW file was tested on a few small radicals or free ions, against all-electron X2C in PySCF in the same functional, with the coupling's operator by our own code. Each isotope below has VASP's error in a for the worst test with s-like spin, and for the worst with pure p or d spin, whose a comes from polarisation alone, where there was such a test. Those errors are percentages of the all-electron HSE06 value, and a positive one lies on the side away from zero. With p or d spin, much of r²SCAN's and PBEsol's difference from HSE06 in a is this error in the core's treatment, so b and the atoms' spins compare the functionals more fairly. The field gradients weren't tested in that way. Quadrupole couplings of B, Zn, Ga, Ge and In may be somewhat off. Searching 61 defects again, with three times the random moves, found a lower state at 7 of their 183 stable charges (4%).", "definitions": "Couplings are for H = S·A·I, with the state's whole spin S, and include the sign of the isotope's magnetic moment. The isotropic part a is the contact term. The axial part b is half of the dipolar principal value of largest size, so an axial tensor has a + 2b along its axis and a − b across it. At g = 2, 28.0 MHz splits a line by 1 mT. Vzz is the electric field gradient's principal value of largest size, and η is |Vxx − Vyy|/|Vzz|. In the methods other than HSE06, b and Vzz are from the principal values whose axes lie nearest to HSE06's. An atom's spin is the net spin, in electrons, of all the space that is nearer to it than to any other atom, so a vacancy's is shared among its neighbours. The parts by angular momentum are those within its PAW sphere, which misses much of a diffuse orbital and can take in some of a neighbour's. Places are in Å from the defect's middle. They and the axes are in the Cartesian frame of the primitive cell below. A small v is a vacancy.", "structure_in_HSE06": {"in_words": "One Mg lies on a 4-fold site of Si, with 4 C at 2.06 to 2.17 Å. One As lies on a 4-fold site of Si, with 4 C at 1.86 to 1.93 Å. Those two atoms are 3.09 Å apart.", "atoms_as_element_x_y_z_spin": ["Mg 0.75 1.35 0.00 0.06", "As -0.75 -1.35 0.00 0.00", "C 0.81 -0.61 -0.69 0.01", "C -0.79 -3.17 -0.62 0.01", "C -2.33 -0.43 -0.63 0.00", "C -0.76 -1.33 1.93 0.00", "C -0.92 2.32 -0.69 0.04", "C 0.79 1.34 2.08 0.03", "C 2.55 2.36 -0.70 0.56"]}, "spin_on_all_atoms_by_element": {"HSE06": {"As": 0.0, "C": 0.91, "Mg": 0.06, "Si": 0.03}, "DD-PBE0": {"As": 0.0, "C": 0.9, "Mg": 0.05, "Si": 0.04}, "r²SCAN": {"As": 0.0, "C": 0.92, "Mg": 0.05, "Si": 0.03}, "PBEsol": {"As": 0.0, "C": 0.88, "Mg": 0.04, "Si": 0.07}, "PBEsol on the mesh": {"As": 0.0, "C": 0.88, "Mg": 0.05, "Si": 0.07}}, "isotopes": {"²⁵Mg": {"I": "5/2", "γ/2π_MHz/T": -2.608, "Q_barn": 0.199, "natural_abundance_percent": 10.0, "tests_on_radicals": {"with s-like spin": {"all_electron_a_in_HSE06_MHz": -177, "VASP's_error_percent": {"HSE06": 0, "r²SCAN": -6, "PBEsol": 0}}, "VASP's_error_in_b_in_HSE06_percent": 1}}, "⁷⁵As": {"I": "3/2", "γ/2π_MHz/T": 7.315, "Q_barn": 0.314, "natural_abundance_percent": 100.0, "tests_on_radicals": {"with s-like spin": {"all_electron_a_in_HSE06_MHz": 1127, "VASP's_error_percent": {"HSE06": 2, "r²SCAN": -3, "PBEsol": 3}}, "with pure p spin": {"all_electron_a_in_HSE06_MHz": -25.0, "VASP's_error_percent": {"HSE06": 43, "r²SCAN": 218, "PBEsol": -30}}, "VASP's_error_in_b_in_HSE06_percent": 1}}, "¹³C": {"I": "1/2", "γ/2π_MHz/T": 10.708, "natural_abundance_percent": 1.07, "tests_on_radicals": {"with s-like spin": {"all_electron_a_in_HSE06_MHz": 288, "VASP's_error_percent": {"HSE06": 1, "r²SCAN": 9, "PBEsol": 5}}, "with pure p spin": {"all_electron_a_in_HSE06_MHz": 83.2, "VASP's_error_percent": {"HSE06": 5, "r²SCAN": 40, "PBEsol": 19}}, "VASP's_error_in_b_in_HSE06_percent": 3}}, "²⁹Si": {"I": "1/2", "γ/2π_MHz/T": -8.465, "natural_abundance_percent": 4.6832, "tests_on_radicals": {"with s-like spin": {"all_electron_a_in_HSE06_MHz": -416, "VASP's_error_percent": {"HSE06": 1, "r²SCAN": -5, "PBEsol": 2}}, "with pure p spin": {"all_electron_a_in_HSE06_MHz": -145, "VASP's_error_percent": {"HSE06": 3, "r²SCAN": -15, "PBEsol": 8}}, "VASP's_error_in_b_in_HSE06_percent": -1}}}, "about_the_shells": "No symmetry was imposed on the runs. The approximate point group has those of the crystal's operations that keep the nearby atoms within 0.07 Å (0.2 Å in a flexible network, if its bonds match), and the main spins and their couplings within 15%, in HSE06 or on a mesh if one was run. Spins and tensors are averaged over it, since the supercell and its k-point often have less symmetry than the defect. Where they split like nuclei by more than that, the group found is too low. A shell is the nuclei of one element that lie about as far from the defect's middle and whose principal values match within about 5% of the largest, by symmetry or by chance. Its values are their mean, and its place, neighbours and axis are those of one of them. Only the defect's own atoms, those with the most spin and the most strongly coupled are given, and none that lies nearly as close to the defect's image in the next cell. The values are for one frozen structure, whose spin can be gathered on fewer atoms than ESR finds. A real centre that hops or tunnels between like distortions shows their average, and one on another of the host's sites may differ.", "approximate_point_group": "C1", "shells": [{"nucleus": "²⁵Mg", "count": 1, "role": "the defect's own", "place_Å": "0.75 1.35 0.00", "from_the_nearest_atom_with_the_most_spin_Å": 2.17, "neighbours": "4 C at 2.06 to 2.17 Å", "spin_on_each_atom": {"HSE06": 0.056, "DD-PBE0": 0.052, "r²SCAN": 0.052, "PBEsol": 0.045, "PBEsol on the mesh": 0.049}, "spin_in_its_sphere_in_HSE06": {"s": -0.001, "p": 0.017, "d": 0.006}, "isotropic_a_MHz": {"HSE06": 3.9, "DD-PBE0": 4.26, "r²SCAN": 2.92, "PBEsol": 2.04, "PBEsol on the mesh": 2.37}, "axial_b_MHz": {"HSE06": -3.47, "DD-PBE0": -3.27, "r²SCAN": -3.3, "PBEsol": -2.69, "PBEsol on the mesh": -2.83}, "principal_values_in_HSE06_MHz": [7.38, 7.36, -3.04], "axis_of_b_in_HSE06": "0.85 0.39 -0.36", "quadrupole_coupling_eQVzz/h_MHz": {"HSE06": 16.4, "DD-PBE0": 15.3, "r²SCAN": 15.0, "PBEsol": 11.9, "PBEsol on the mesh": 12.7}, "η_in_HSE06": 0.21}, {"nucleus": "⁷⁵As", "count": 1, "role": "the defect's own", "place_Å": "-0.75 -1.35 0.00", "from_the_nearest_atom_with_the_most_spin_Å": 5.01, "neighbours": "4 C at 1.86 to 1.93 Å", "spin_on_each_atom": {"HSE06": 0.002, "DD-PBE0": 0.002, "r²SCAN": 0.002, "PBEsol": 0.002, "PBEsol on the mesh": 0.003}, "spin_in_its_sphere_in_HSE06": {"p": 0.001, "d": 0.001}, "isotropic_a_MHz": {"HSE06": 0.79, "DD-PBE0": 0.59, "r²SCAN": 0.98, "PBEsol": 1.24, "PBEsol on the mesh": 1.77}, "axial_b_MHz": {"HSE06": 1.27, "DD-PBE0": 1.34, "r²SCAN": 1.34, "PBEsol": 1.31, "PBEsol on the mesh": 1.28}, "principal_values_in_HSE06_MHz": [3.34, -0.69, -0.27], "axis_of_b_in_HSE06": "0.86 0.26 -0.43", "quadrupole_coupling_eQVzz/h_MHz": {"HSE06": -40.7, "DD-PBE0": -39.7, "r²SCAN": -38.8, "PBEsol": -38.2, "PBEsol on the mesh": -38.4}, "η_in_HSE06": 0.46}, {"nucleus": "¹³C", "count": 1, "role": "the one with the most spin in HSE06", "place_Å": "2.55 2.36 -0.70", "neighbours": "3 Si at 1.85 to 1.87 Å and 1 Mg at 2.17 Å", "spin_on_each_atom": {"HSE06": 0.565, "DD-PBE0": 0.514, "r²SCAN": 0.518, "PBEsol": 0.374, "PBEsol on the mesh": 0.404}, "spin_in_its_sphere_in_HSE06": {"s": 0.017, "p": 0.298}, "isotropic_a_MHz": {"HSE06": 47.9, "DD-PBE0": 39.6, "r²SCAN": 80.5, "PBEsol": 26.0, "PBEsol on the mesh": 28.2}, "core's_part_of_a_in_HSE06_MHz": -60.9, "axial_b_MHz": {"HSE06": 52.9, "DD-PBE0": 48.6, "r²SCAN": 50.5, "PBEsol": 34.8, "PBEsol on the mesh": 37.6}, "principal_values_in_HSE06_MHz": [154, -5.04, -4.96], "axis_of_b_in_HSE06": "0.83 0.47 -0.31"}, {"nucleus": "²⁹Si", "count": 1, "place_Å": "2.31 4.04 0.03", "from_the_nearest_atom_with_the_most_spin_Å": 1.85, "neighbours": "4 C at 1.85 to 1.89 Å", "spin_on_each_atom": {"HSE06": 0.001, "DD-PBE0": 0.003, "r²SCAN": -0.001, "PBEsol": 0.005, "PBEsol on the mesh": 0.006}, "spin_in_its_sphere_in_HSE06": {"s": -0.003, "p": -0.008, "d": 0.01}, "isotropic_a_MHz": {"HSE06": 30.3, "DD-PBE0": 26.6, "r²SCAN": 27.4, "PBEsol": 17.4, "PBEsol on the mesh": 17.6}, "axial_b_MHz": {"HSE06": 0.55, "DD-PBE0": 0.43, "r²SCAN": 0.65, "PBEsol": -0.37, "PBEsol on the mesh": 0.25}, "principal_values_in_HSE06_MHz": [31.4, 29.9, 29.7], "axis_of_b_in_HSE06": "0.87 0.05 -0.50"}, {"nucleus": "²⁹Si", "count": 1, "place_Å": "3.89 1.31 0.03", "from_the_nearest_atom_with_the_most_spin_Å": 1.85, "neighbours": "4 C at 1.85 to 1.89 Å", "spin_on_each_atom": {"HSE06": 0.003, "DD-PBE0": 0.004, "r²SCAN": 0.001, "PBEsol": 0.008, "PBEsol on the mesh": 0.008}, "spin_in_its_sphere_in_HSE06": {"s": -0.003, "p": -0.007, "d": 0.01}, "isotropic_a_MHz": {"HSE06": 29.9, "DD-PBE0": 26.2, "r²SCAN": 27.1, "PBEsol": 16.9, "PBEsol on the mesh": 17.0}, "axial_b_MHz": {"HSE06": 0.6, "DD-PBE0": 0.5, "r²SCAN": 0.67, "PBEsol": 0.27, "PBEsol on the mesh": 0.26}, "principal_values_in_HSE06_MHz": [31.2, 29.6, 29.1], "axis_of_b_in_HSE06": "0.53 0.70 -0.48"}, {"nucleus": "¹³C", "count": 1, "place_Å": "3.86 4.91 -0.61", "from_the_nearest_atom_with_the_most_spin_Å": 2.87, "neighbours": "4 Si at 1.88 to 1.90 Å", "spin_on_each_atom": {"HSE06": 0.061, "DD-PBE0": 0.062, "r²SCAN": 0.062, "PBEsol": 0.057, "PBEsol on the mesh": 0.057}, "spin_in_its_sphere_in_HSE06": {"s": 0.004, "p": 0.036}, "isotropic_a_MHz": {"HSE06": 16.6, "DD-PBE0": 14.6, "r²SCAN": 19.1, "PBEsol": 10.7, "PBEsol on the mesh": 11.6}, "core's_part_of_a_in_HSE06_MHz": -7.22, "axial_b_MHz": {"HSE06": 6.76, "DD-PBE0": 6.86, "r²SCAN": 7.0, "PBEsol": 6.1, "PBEsol on the mesh": 6.0}, "principal_values_in_HSE06_MHz": [30.1, 9.93, 9.8], "axis_of_b_in_HSE06": "0.65 0.75 -0.10"}, {"nucleus": "¹³C", "count": 1, "place_Å": "5.41 2.22 -0.61", "from_the_nearest_atom_with_the_most_spin_Å": 2.87, "neighbours": "4 Si at 1.88 to 1.90 Å", "spin_on_each_atom": {"HSE06": 0.059, "DD-PBE0": 0.06, "r²SCAN": 0.06, "PBEsol": 0.058, "PBEsol on the mesh": 0.057}, "spin_in_its_sphere_in_HSE06": {"s": 0.003, "p": 0.035}, "isotropic_a_MHz": {"HSE06": 16.9, "DD-PBE0": 14.9, "r²SCAN": 19.2, "PBEsol": 11.3, "PBEsol on the mesh": 12.0}, "core's_part_of_a_in_HSE06_MHz": -6.89, "axial_b_MHz": {"HSE06": 6.5, "DD-PBE0": 6.61, "r²SCAN": 6.72, "PBEsol": 6.15, "PBEsol on the mesh": 6.04}, "principal_values_in_HSE06_MHz": [29.9, 10.5, 10.3], "axis_of_b_in_HSE06": "0.97 0.21 -0.12"}, {"nucleus": "²⁹Si", "count": 1, "place_Å": "2.33 2.23 -2.55", "from_the_nearest_atom_with_the_most_spin_Å": 1.87, "neighbours": "4 C at 1.87 to 1.89 Å", "spin_on_each_atom": {"HSE06": 0.005, "DD-PBE0": 0.007, "r²SCAN": 0.003, "PBEsol": 0.01, "PBEsol on the mesh": 0.01}, "spin_in_its_sphere_in_HSE06": {"s": -0.003, "p": -0.008, "d": 0.011}, "isotropic_a_MHz": {"HSE06": 28.5, "DD-PBE0": 25.1, "r²SCAN": 25.9, "PBEsol": 16.2, "PBEsol on the mesh": 17.4}, "axial_b_MHz": {"HSE06": 0.48, "DD-PBE0": 0.35, "r²SCAN": 0.4, "PBEsol": 0.04, "PBEsol on the mesh": 0.04}, "principal_values_in_HSE06_MHz": [29.5, 28.5, 27.6]}], "agreement_between_methods": {"about": "Each is against HSE06. The overlap is 1 − Σ|s − s′|/Σ(|s| + |s′|) over all atoms, and is 1 where their spins are the same. The counts and the mean are over the shells above that have a principal value of 5 MHz or more in HSE06, and the mean is of the changes' sizes, in the principal value whose axis lies nearest to that of HSE06's largest.", "DD-PBE0": {"overlap_of_the_atoms'_spins": 0.95, "shells_with_the_same_sign_of_a": "7 of 7", "same_strongest_shell": true, "mean_change_in_the_largest_principal_value_percent": 9}, "r²SCAN": {"overlap_of_the_atoms'_spins": 0.94, "shells_with_the_same_sign_of_a": "7 of 7", "same_strongest_shell": true, "mean_change_in_the_largest_principal_value_percent": 11}, "PBEsol": {"overlap_of_the_atoms'_spins": 0.79, "shells_with_the_same_sign_of_a": "7 of 7", "same_strongest_shell": true, "mean_change_in_the_largest_principal_value_percent": 36}}, "host_crystal": {"space_group": "P6_3mc", "primitive_cell_Å": ["3.0779 0.0000 0.0000", "-1.5390 2.6655 0.0000", "0.0000 0.0000 10.0772"], "supercell_matrix": [[0, 4, 0], [2, -1, -1], [-5, -2, 0]], "nearest_image_Å": 12.3}, "run_times": ["a rough start in PBEsol or PBEsol+U, an HSE06 relaxation, and the couplings in HSE06 and then in the three other methods, and in PBEsol on a mesh, in VASP (160 atoms): 5,058 s on 16 vCPUs (AMD EPYC)."]}